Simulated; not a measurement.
{"formula": "Cu3GaAl2Se6", "space_group": "C2", "property": "surface energy and band edges", "of": {"face": "(1 1 1)", "terminations": ["3 Cu, with 3 Se at 0.63 Å, 3 Cu at 1.25 Å, 3 Se at 1.87 Å and 3 Al at 2.50 Å beneath it as cut", "3 Se, with Ga2Al at 0.62 Å, 3 Se at 1.25 Å and 3 Al at 1.87 Å beneath it as cut"]}, "method": {"name": "r²SCAN on a slab, with HSE06 for the band edges that are marked so", "program": "dft", "known_error": "In our tests on ten faces, ionisation energies were on average 0.4 eV off in HSE06 and 0.8 in r²SCAN, and up to 1.1 and 1.7 too low (MgO), and seven faces' affinities 0.3 and 0.4 eV off on average, and up to 0.9 and 1.2; the surface energy is untested."}, "notes": ["The cut breaks 8.6 Cu–Se (2.41 to 2.43 Å), 1.9 Ga–Se (2.43 Å) and 1.0 Al–Se (2.41 Å) bonds per nm², for the two new faces together.", "The slab's two sides differ, so its energy and stress are their means, and any pair of numbers is in the order of the terminations.", "The slab is bare and stoichiometric. A learned potential (PET-OMat) chose its cut and starting positions, from which r²SCAN relaxed it, with its middle held. A reconstruction may have been missed.", "The remaining notes are on the crystal's structure and ground state.", "r²SCAN puts Cu's and Ag's filled d levels too high, so such a compound's gap is typically 0.6 to 1.1 eV too narrow, and can close."], "caution": "Some of these results are doubtful; see the notes after them.", "values": {"mean_surface_energy_J_per_m2": 0.46, "ionisation_energy_eV": [5.13, 5.27], "electron_affinity_eV": [4.01, 4.15], "ionisation_energy_hse06_eV": [5.73, 5.86], "electron_affinity_hse06_eV": [3.82, 3.94], "mean_tensile_surface_stress_averaged_over_directions_N_per_m": 0.1, "outer_atoms_move_out_from_slab_middle_A": [{"Cu": -0.99}, {"Se": -0.04}]}, "structure": {"cell": {"a": 7.919, "b": 11.061, "c": 12.521, "beta": 108.43}, "sites": [["Cu", "2a", 0, 0, 0], ["Cu", "2b", 0, 0.2517, 0.5], ["Cu", "4c", 0.1665, 0.5008, 0.3336], ["Cu", "4c", 0.1666, 0.75, 0.8328], ["Ga", "4c", 0.1668, 0.2505, 0.8337], ["Al", "2a", 0, 0.5005, 0], ["Al", "2b", 0, 0.7507, 0.5], ["Al", "4c", 0.1669, 1.0006, 0.3334], ["Se", "4c", 0.0822, 0.6245, 0.1665], ["Se", "4c", 0.0814, 0.8758, 0.6656], ["Se", "4c", 0.0834, 0.3765, 0.6662], ["Se", "4c", 0.0845, 0.1244, 0.1669], ["Se", "4c", 0.25, 0.3762, 0.0013], ["Se", "4c", 0.2495, 0.626, 0.5011]], "relaxed_in": "r²SCAN", "starting_structure": "a guess, made by putting other elements into another crystal's structure, and relaxing or resizing it with learned potentials", "slab": {"atoms": 120, "thickness_A": 25.0, "surface_cell": {"a": 6.8, "b": 15.31, "gamma": 90.4}}}, "ground_state": {"method": "r²SCAN", "program": "dft", "energy_above_hull_meV_per_atom": 1, "magnetic_order": "none"}, "notes_on_the_results": {"notes": ["Relaxing forms new Cu–Cu bonds of 2.66 Å.", "It moves Cu atoms by up to 1.2 Å, so the values are of a face that has rearranged, and may no longer end as it was cut.", "Another cut of this face gives 0.49 J/m², as the mean of its two sides."]}, "run_times": {"this_property": ["The learned potential PET-OMat, first guess at the structure, which DFT may not use (24 atoms): 9 s on 4 vCPUs (AMD EPYC).", "The learned potential PET-OMat, screening and relaxations of candidate slabs, 5 runs: from 54 s (at most 128 atoms, 1 face) to 8.3 min (at most 128 atoms, 16 faces) on 16 vCPUs, summing to 12 min.", "r²SCAN single point, 23 runs: from 21 s (72 atoms, 2 k-points, cell with vacuum) to 13 min (144 atoms, 24 k-points, cell with vacuum) on 16 vCPUs (AMD EPYC), summing to 48 min.", "r²SCAN single point, 8 runs (24 atoms): from 16 s (4 k-points, cell with vacuum) to 58 s (30 k-points) on 4 vCPUs (AMD EPYC), summing to 5.0 min.", "r²SCAN relaxation in a fixed cell, 12 runs (cell with vacuum): from 21 s (24 atoms, 9 k-points, 5 steps) to 4.5 min (120 atoms, 6 k-points, 5 steps) on 16 vCPUs (AMD EPYC), summing to 26 min.", "r²SCAN single point with band energies, 7 runs: from 18 s (24 atoms, 45 k-points, bands at 1 k-point) to 8.2 min (120 atoms, 6 k-points, bands at 17 k-points, cell with vacuum) on 16 vCPUs (AMD EPYC), summing to 32 min.", "r²SCAN single point with band energies (24 atoms, 12 k-points, bands at 1 k-point): 24 s on 4 vCPUs (AMD EPYC).", "HSE06 single point with band energies (24 atoms, 45 k-points, bands at 1 k-point): 63 s on 32 vCPUs (AMD EPYC).", "HSE06 single point, 6 runs (cell with vacuum): from 28 s (24 atoms, 4 k-points) to 2.2 min (72 atoms, 2 k-points) on 16 vCPUs (AMD EPYC), summing to 9.1 min.", "Together these used 35 vCPU-hours.", "These runs were for 7 cuts of its faces together."]}}